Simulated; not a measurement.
{"material": "amorphous Ta₅₉Nb₂₃Al₁₈", "family": "amorphous metals", "design": {"base": "Ta", "second": "Nb", "second_percent": 23, "third": "Al", "third_percent": 18, "fourth": null, "fourth_percent": 0}, "nominal_atomic_percent": {"Al": 18.0, "Nb": 23.0, "Ta": 59.0}, "method": "One cell of this glass, which learned potentials quenched from the melt and DFT then relaxed. One cell's values scatter about the glass's. So fast a quench leaves more disorder than a real glass has, and the composition may really crystallise or unmix. VASP then calculated the cells in r²SCAN at one k-point, without spin. A cell counts as relaxed if no force is over 0.15 eV/Å. For the moduli, our DFT code relaxed the atoms of this cell further, to a tolerance of 0.01 eV/Å, in r²SCAN at one k-point, at VASP's volume and with spin treated as in VASP. No atom moved by more than 0.03 Å. Our DFT code then relaxed the atoms again under each of six strains, at ±1%. A cell gives no moduli if an atom then moves by over 0.15 Å. One k-point is coarse for a metal, so a finer mesh could move the moduli either way. The moduli are Voigt's averages, an upper bound. Neighbours are counted within the mean of their solid-angle shells, and their means are over the atoms. The mean bond length averages each kind of bond's median. The formation energy is from the elements' crystals and molecules, whose runs had their own cutoff and k-meshes, with no correction.", "check_against_measurements": {"summary": "Against measurements on amorphous metals, this method's mean error, and its root-mean-square error in a change, were: density 3% high and 9% (31 cases); Young's modulus 9% low and 17% (58 cases, and 2 with no value). Over amorphous materials of all sorts, they were 1% high and 2% for 50 bond lengths, and 1% high and 13% for 53 coordination numbers. No formation energy or thermal conductivity was compared. Magnetisations were compared almost only for alloys rich in Fe, Co and Ni. The spins start parallel, so a dilute alloy can keep a moment here and really be no ferromagnet, as Co₄₅Y₅₅ did, with 0.12 T. Moduli for which DFT relaxed the atoms under strain, as here, weren't compared with measurements. In those that were, a learned potential proposed how the atoms shift, which relaxes them less fully, and so gives stiffer values. So this record's method is probably further below measured moduli, on average, than that comparison shows.", "properties": {"density": {"bar": "missed, with an error in a change of 9%, against a bar of 5.5% and 80% for predicting no change", "least_change_taken_as_resolved": "10%"}, "Young's modulus": {"bar": "unchecked", "least_change_taken_as_resolved": "22%"}}}, "atoms_in_the_cell": {"Al": 18, "Nb": 23, "Ta": 59}, "density_g_per_cm3": 12.264, "youngs_modulus_gpa": 132.501, "mean_coordination": 12.48, "mean_bond_length_angstrom": 2.952, "formation_energy_ev_per_atom": 0.032, "bulk_modulus_gpa": 170.503, "shear_modulus_gpa": 48.341, "failures": [], "structure_from_the_learned_potential": {"cubic_cell_side_angstrom": 12.172, "positions_angstrom": {"Al": [[9.69, 8.987, 4.016], [9.221, 11.948, 3.722], [7.411, 2.499, 7.372], [9.521, 5.126, 10.915], [2.536, 8.309, 8.305], [5.08, 0.995, 0.09], [0.206, 7.527, 8.58], [3.782, 6.359, 2.427], [12.123, 9.643, 4.665], [9.528, 4.334, 7.398], [3.06, 10.689, 9.072], [9.244, 6.386, 5.833], [7.124, 4.257, 9.822], [7.1, 11.616, 11.794], [6.218, 9.095, 11.896], [10.2, 4.384, 4.167], [4.982, 11.674, 4.52], [2.787, 3.464, 6.177]], "Nb": [[11.619, 6.74, 3.944], [10.767, 1.906, 3.033], [1.783, 8.5, 2.817], [3.078, 3.479, 3.252], [4.864, 3.398, 11.011], [1.658, 10.967, 1.031], [9.761, 10.838, 6.144], [10.447, 5.434, 1.374], [5.092, 0.626, 7.247], [5.094, 7.949, 7.384], [8.448, 9.86, 1.506], [4.97, 10.406, 1.962], [10.875, 8.321, 6.533], [9.893, 0.237, 10.599], [4.868, 3.308, 7.95], [7.174, 10.031, 3.871], [6.669, 0.497, 2.408], [4.534, 5.58, 5.783], [3.655, 1.046, 9.861], [6.914, 7.506, 5.16], [5.927, 10.408, 9.27], [3.852, 10.87, 11.576], [11.186, 0.345, 8.079]], "Ta": [[10.087, 2.889, 0.194], [3.518, 8.304, 0.631], [6.314, 10.301, 6.423], [0.296, 4.319, 11.701], [6.959, 7.275, 9.862], [4.383, 8.434, 4.28], [5.311, 3.187, 1.621], [0.484, 3.254, 4.725], [7.545, 4.932, 0.817], [1.367, 9.068, 10.84], [8.513, 9.597, 10.384], [1.929, 0.831, 7.858], [1.215, 1.13, 2.839], [11.946, 0.924, 0.466], [2.013, 6.399, 10.479], [11.5, 11.082, 2.505], [6.526, 1.339, 9.662], [8.656, 6.55, 3.079], [9.443, 2.496, 9.314], [6.3, 7.783, 2.103], [4.272, 8.289, 10.192], [5.338, 6.232, 12.042], [10.982, 10.216, 11.945], [2.226, 5.677, 7.595], [8.623, 7.458, 0.12], [8.133, 8.758, 7.64], [0.768, 10.31, 7.341], [12.11, 0.277, 5.325], [8.077, 2.944, 2.838], [4.611, 5.676, 9.191], [0.093, 2.068, 10.056], [1.104, 6.548, 1.155], [2.397, 1.931, 0.13], [2.326, 3.611, 9.547], [1.799, 7.989, 5.811], [5.318, 2.54, 4.671], [11.852, 5.622, 6.433], [7.502, 2.3, 11.991], [7.35, 0.683, 5.34], [11.314, 7.23, 11.136], [0.009, 2.906, 7.345], [6.011, 5.259, 3.361], [6.996, 5.743, 7.455], [2.318, 10.8, 3.958], [9.621, 6.824, 8.735], [9.269, 0.387, 1.118], [3.001, 4.71, 0.363], [10.79, 9.808, 9.016], [2.751, 1.003, 5.223], [8.242, 11.962, 8.096], [0.511, 3.828, 2.106], [2.033, 5.769, 4.416], [7.609, 4.199, 5.265], [0.842, 11.675, 10.345], [9.794, 1.974, 5.925], [3.831, 0.776, 2.48], [11.115, 8.271, 1.698], [11.771, 4.917, 9.191], [3.501, 10.327, 6.472]]}}, "structure_relaxed_by_dft": {"cubic_cell_side_angstrom": 12.166, "positions_angstrom": {"Al": [[9.797, 9.178, 3.942], [9.014, 11.725, 3.571], [7.302, 2.497, 7.339], [9.368, 5.006, 10.946], [2.538, 8.364, 8.26], [5.079, 1.06, 0.107], [0.185, 7.535, 8.498], [3.89, 6.339, 2.482], [0.028, 9.692, 4.713], [9.638, 4.257, 7.318], [3.071, 10.689, 9.049], [9.341, 6.2, 5.678], [7.057, 4.241, 9.58], [6.989, 11.563, 11.776], [6.21, 8.998, 11.86], [10.071, 4.334, 3.42], [4.947, 11.618, 4.506], [2.623, 3.593, 6.179]], "Nb": [[11.593, 6.72, 3.865], [10.637, 1.67, 3.306], [1.843, 8.491, 2.865], [3.078, 3.542, 3.278], [4.853, 3.362, 10.948], [1.693, 11.015, 1.009], [9.954, 11.008, 6.033], [10.611, 5.73, 1.168], [5.106, 0.537, 7.311], [5.024, 7.91, 7.267], [8.378, 9.811, 1.483], [4.883, 10.352, 1.936], [10.744, 8.299, 6.448], [9.856, 0.304, 10.636], [4.69, 3.188, 7.974], [7.068, 9.868, 3.896], [6.568, 0.288, 2.357], [4.473, 5.577, 5.773], [3.591, 1.03, 9.93], [7.041, 7.531, 5.227], [5.895, 10.37, 9.229], [3.936, 10.839, 11.553], [11.194, 0.312, 8.189]], "Ta": [[10.056, 2.96, 0.63], [3.57, 8.244, 0.596], [6.25, 10.29, 6.413], [0.337, 4.3, 11.687], [6.938, 7.293, 9.685], [4.396, 8.532, 4.365], [5.295, 3.279, 1.677], [0.303, 3.274, 4.763], [7.83, 4.863, 1.368], [1.355, 9.079, 10.788], [8.474, 9.691, 10.376], [1.977, 0.872, 7.886], [1.206, 1.204, 2.935], [11.914, 1.006, 0.577], [1.989, 6.403, 10.473], [11.518, 11.153, 2.553], [6.581, 1.294, 9.703], [8.819, 6.907, 3.037], [9.41, 2.546, 9.302], [6.339, 7.737, 2.118], [4.277, 8.204, 10.15], [5.654, 6.076, 12.047], [11.017, 10.327, 11.899], [2.264, 5.732, 7.687], [8.522, 7.411, 0.062], [8.108, 8.796, 7.647], [0.685, 10.272, 7.463], [0.247, 0.272, 5.53], [7.89, 2.433, 2.842], [4.638, 5.64, 9.17], [0.051, 2.063, 10.146], [1.187, 6.623, 1.142], [2.368, 2.016, 0.243], [2.329, 3.605, 9.628], [1.693, 7.904, 5.835], [5.361, 2.645, 4.903], [11.932, 5.65, 6.437], [7.492, 2.568, 11.924], [7.343, 0.604, 5.329], [11.226, 7.273, 11.011], [0.007, 2.872, 7.421], [6.088, 5.301, 3.564], [6.934, 5.555, 7.164], [2.335, 10.89, 3.813], [9.567, 6.705, 8.666], [9.187, 0.373, 1.073], [3.078, 4.8, 0.351], [10.752, 9.735, 9.038], [2.888, 1.13, 5.286], [8.266, 12.008, 8.087], [0.427, 3.853, 2.142], [1.963, 5.768, 4.288], [7.895, 3.962, 5.056], [0.881, 11.692, 10.386], [9.779, 1.798, 6.13], [3.839, 0.881, 2.519], [11.149, 8.422, 1.575], [11.748, 4.939, 9.194], [3.31, 10.46, 6.404]]}}, "run_times": ["tight r²SCAN relaxation in our DFT code, 6 runs (100 atoms): 45 to 129 s each on 16 vCPUs (AMD EPYC).", "r²SCAN relaxations in our DFT code at a strain of each sign, 31 runs (100 atoms): 70 to 265 s each on 16 vCPUs (AMD EPYC, Intel Xeon)."]}